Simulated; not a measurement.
{"material": "amorphous Zn₅₆Ga₂₉Zr₁₅ oxide", "nominal_atomic_percent": {"Ga": 12.64, "O": 56.43, "Zn": 24.4, "Zr": 6.54}, "how_its_cells_were_made": "The learned potential PET-MAD-S 1.6 cooled 6 melts of about 101 atoms (starting temperature 2900 to 3400 K) at 65 to 74 K/ps, with its pressure corrected to DFT's, to 45% of their starting temperature, and then to 300 K in a few ps. VASP, in r²SCAN+rVV10 without spin, then relaxed each glass's atoms and volume at 0 K. Springs kept the hot anions from pairing. So fast a quench leaves more disorder than a real glass has, and the composition may really crystallise or unmix.", "cells": 6, "density": {"method": "The volume that VASP's r²SCAN+rVV10 gave after the learned potential's quench.", "known_error": "It was 4% from the measured density (root mean square) in 45 oxide glasses and dense films.", "g_per_cm3": 5.45}, "thermal_conductivity": {"method": "Calculated by the harmonic theory of Allen and Feldman, in r²SCAN+rVV10 without spin, by our plane-wave PAW DFT code. That relaxed each cell's atoms again at its volume, to 0.003 eV/Å, and found its force constants by perturbation theory, at 500 eV and Γ. They were interpolated to 4×4×4 wavevectors, with the long-ranged forces of the Born charges. A mode's diffusivity sums its couplings to the others by the heat flux, and we gave that sum's delta function a Gaussian's standard deviation of 0.96 to 1 meV, which is four spacings of the lower half of the modes. The modes have Bose–Einstein statistics, and the structure is frozen at every temperature. Anharmonicity, the long free paths of sound waves, any electrons' heat and a film's interfaces are left out.", "known_error": "It usually reads low, and it failed its check on films. For about 55 bulk oxide glasses at room temperature, it gave a median 0.8 of the measured value, and 0.65 to 1.1 for eight in ten. About a quarter of those were measured as diffusivities, which we multiplied by our own heat capacities. For 19 oxide and nitride films the median was 0.8 too, but that range was 0.5 to 1.6, and it predicted the changes between one laboratory's films no better than assuming none. In–Zn and In–Ga–Zn oxides read 0.45 to 0.75, and no oxide of Hf or Zr could be checked. Other temperatures are nearly unchecked, and the cold values can be much lower still, as Si₃N₄'s was at 100 K.", "numerical_tests": "In tests on three to fourteen oxide cells each, other k-points, a higher cutoff or HSE06 moved the value at 300 K by under 2%. Twice the atoms moved Al₂O₃'s by 2%, and SiO₂'s by −1 ± 8%. VASP's force constants, with our own sum, agreed within 3% in two cells.", "at_300_k_w_per_m_k": 0.865, "its_standard_error_over_the_cells": 0.02, "by_cell_at_300_k_w_per_m_k": {"1": 0.868, "2": 0.807, "3": 0.901, "4": 0.93, "5": 0.839, "6": 0.845}, "thermal_diffusivity_at_300_k_mm2_per_s": 0.325, "by_temperature_w_per_m_k": {"100 K": 0.485, "150 K": 0.64, "200 K": 0.744, "250 K": 0.815, "300 K": 0.865, "400 K": 0.925, "500 K": 0.958, "600 K": 0.978}}, "minimum_thermal_conductivity": {"method": "Cahill and Pohl's formula, for comparison, with the speeds of sound from Voigt's averages of VASP's r²SCAN+rVV10 elastic constants. For those a learned potential proposed how the ions follow a strain.", "known_error": "For about 75 oxides and nitrides, the value at 300 K was a median 1.0 times the measured one, and 0.7 to 1.6 for eight in ten. Such cells' Young's moduli average about a fifth under the measured ones, so the speeds are probably a tenth low.", "longitudinal_and_transverse_speeds_km_per_s": [5.33, 2.68], "at_300_k_w_per_m_k": 0.99, "at_high_temperature_w_per_m_k": 1.1}, "thermodynamics": {"method": "Our harmonic sums over the same r²SCAN+rVV10 modes of our DFT code, at constant volume.", "known_error": "They weren't checked against measurements. They leave out anharmonicity, expansion, the glass transition and the configurational entropy.", "heat_capacity_j_per_g_k": {"100 K": 0.22, "150 K": 0.319, "200 K": 0.394, "250 K": 0.449, "300 K": 0.489, "400 K": 0.539, "500 K": 0.567, "600 K": 0.584}, "vibrational_entropy_at_300_k_j_per_k_and_mole_of_atoms": 21.6, "zero_point_energy_mev_per_atom": 63.2}, "vibrations": {"method": "Our sums over the same harmonic r²SCAN+rVV10 modes and Allen–Feldman diffusivities of our DFT code, with the cells pooled. A participation ratio is 1 where all atoms share a mode's energy equally.", "known_error": "They weren't checked against measurements. In four cells of various glasses, VASP's wavenumbers agreed within about 5 cm⁻¹ (root mean square). So small a cell describes the lowest band poorly, and overstates a localised mode's participation ratio.", "columns": ["per cent of the modes", "their mean diffusivity in mm²/s", "per cent of the conductivity at 300 K", "their mean participation ratio at Γ", "per cent of the infrared intensity at Γ, by the Born charges of every cell"], "by_wavenumber_per_cm": {"0 to 50": [1.5, 0.949, 5.6, 0.22, 0.1], "50 to 100": [9.0, 0.459, 16.1, 0.3, 1.1], "100 to 150": [12.6, 0.399, 19.2, 0.34, 2.0], "150 to 200": [10.2, 0.395, 15.0, 0.39, 3.7], "200 to 250": [8.6, 0.352, 10.8, 0.41, 4.9], "250 to 300": [8.0, 0.278, 7.6, 0.4, 7.1], "300 to 350": [6.9, 0.214, 4.8, 0.35, 9.6], "350 to 400": [6.0, 0.2, 3.6, 0.27, 14.2], "400 to 450": [5.5, 0.221, 3.4, 0.25, 15.7], "450 to 500": [6.1, 0.22, 3.5, 0.25, 12.3], "500 to 550": [5.9, 0.238, 3.4, 0.25, 9.9], "550 to 600": [5.6, 0.221, 2.7, 0.24, 6.7], "600 to 650": [5.1, 0.204, 2.0, 0.2, 5.6], "650 to 700": [4.1, 0.186, 1.4, 0.16, 3.2], "700 to 750": [3.2, 0.148, 0.8, 0.11, 2.4], "750 to 800": [1.7, 0.055, 0.1, 0.05, 1.2], "800 to 850": [0.2, 0.02, 0.0, 0.03, 0.3], "850 to 900": [0.1, 0.0, 0.0, 0.03, 0.0]}}, "dielectric_response": {"method": "Perturbation theory in r²SCAN+rVV10 by our DFT code, on a shifted 2×2×2 mesh, with the ions' part from the harmonic modes at Γ. One soft mode can dominate that part in a cell, so these are medians over every cell.", "known_error": "These weren't themselves checked against measurements. In 356 oxide cells both constants were a median 2% above those of a method in VASP, whose static constant erred by about 25% against measured oxides. That one was 1.6 to 1.8 times too high for five of nine films with much La or Zr, and only 0.4 to 0.6 of the four highest measured constants, those of Nb₂O₅, SrTa₂O₆, LaLuO₃ and a bismuth borate.", "electronic_dielectric_constant": 4.0, "static_dielectric_constant": 14.5, "mean_born_charges_e": {"Ga": 2.96, "O": -2.16, "Zn": 2.14, "Zr": 4.87}}, "run_times": ["r²SCAN+rVV10 relaxation, perturbation theory with a field and Allen–Feldman sums in our DFT code, 6 runs (99 to 103 atoms): 564 to 682 s each on 16 vCPUs (AMD EPYC)."]}